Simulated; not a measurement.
{"formula": "BiMo2F11", "space_group": "Ibam", "property": "relaxed structure and formation energy", "method": {"name": "r²SCAN+U (U = 2.7 eV on Mo)", "program": "dft", "known_error": "On oxides and halides with a U in our tests, it missed measured formation enthalpies by 0.03 eV per atom and volumes by 1% on average. Its competing phases and elements may have used any of our builds. Put on one zero, their energies agreed within 0.13 meV per atom in nine of ten, but about one magnetic run in fifty ended in another state."}, "notes": ["A learned potential took the relaxation's first steps, and DFT finished it. No distortion of lower symmetry was looked for, except any that an order of spins or orbitals brings, so the crystal may be unstable against one.", "The values with spin–orbit coupling rest on a further run, with no atom moved and the spins started along c. All the others leave it out. In our tests on four compounds of Pb, formation energies lay 0.12 eV per atom below measured enthalpies on average without the coupling, and 0.03 below with it.", "The hull is built from a list of measured and predicted phases of these elements, in the same method. Most of those were relaxed by a learned potential and then loosely by DFT, which in a few left the potential's cell as it was.", "The energies of the metals with a U, and of O₂, F₂ and Cl₂, each have a shift that is fitted to measured formation enthalpies.", "In our tests on fluorides of Cr and Co, the method favoured the metal's higher valence by about 0.2 eV per metal atom, which bears on the energy above the hull.", "A label such as F1 counts that element's sites, in the structure's order.", "The formation energy is relative to rhombohedral Bi, Mo's fitted energy and F₂'s fitted energy.", "Our list of phases has no other structure of this formula, so none was compared.", "Its gap is called direct or indirect in the zone of the magnetic cell, which is twice as large as the crystal's primitive cell and folds its bands.", "The gap in r²SCAN+U may be too narrow, but a U on Mo or W can also open a gap in a crystal that is really a metal.", "r²SCAN+U can choose the wrong magnetic order, or give one to a crystal that really has none."], "caution": "Some of these results are doubtful; see the notes after them.", "structure": {"cell": {"a": 7.585, "b": 9.803, "c": 10.862}, "sites": [["Bi", "4a", 0, 0, 0.25], ["Mo", "8j", 0.1376, 0.3201, 0], ["F", "4d", 0.5, 0, 0], ["F", "8j", 0.1319, 0.7189, 0], ["F", "16k", 0.0985, 0.19, 0.1387], ["F", "16k", 0.2391, 0.0703, 0.3716]], "relaxed_in": "r²SCAN+U (U = 2.7 eV on Mo)", "before_relaxation": {"source": "a calculated one from the Alexandria database", "space_group": "Ibam", "cell": {"a": 7.738, "b": 9.941, "c": 10.966}, "sites": [["Bi", "4a", 0, 0, 0.25], ["Mo", "8j", 0.1396, 0.3198, 0], ["F", "4d", 0.5, 0, 0], ["F", "8j", 0.1315, 0.7177, 0], ["F", "16k", 0.0973, 0.1888, 0.1393], ["F", "16k", 0.2382, 0.0699, 0.3699]]}}, "values": {"formation_energy_eV_per_atom": -2.659, "energy_above_hull_meV_per_atom": 14, "band_gap_eV": 2.58, "gap_is_direct": true, "least_direct_gap_eV": 2.58, "density_g_per_cm3": 5.02, "volume_Å3_per_atom": 14.42, "magnetic_order": "antiferromagnetic", "kind_of_order_is_decided_in_this_method": true, "net_moment_μB_per_formula_unit": 0.0, "formation_energy_with_spin_orbit_eV_per_atom": -2.612, "band_gap_with_spin_orbit_eV": 2.54, "dimensions_of_bonding": 3, "is_polar": false, "nearest_neighbours_Å": {"Mo–F": 1.99, "Bi–F": 2.34}, "neighbours": {"Bi": "8 F (4 at 2.34 and 4 at 2.35 Å) [BiF₈ square antiprism]", "Mo": "7 F at 1.99 to 2.08 Å", "F1": "2 Mo at 2.05 Å (180° apart)", "F2": "2 Mo at 2.01 and 2.08 Å (161° apart)", "F3": "1 Mo at 2.00 Å and 1 Bi at 2.34 Å (Mo–F–Bi 161°)", "F4": "1 Mo at 1.99 Å and 1 Bi at 2.35 Å (Mo–F–Bi 156°)"}, "lowest_mixture_of_other_formulas": [{"formula": "MoF5", "space_group": "C2/m", "share_of_atoms": 0.429, "formation_energy_eV_per_atom": -2.623, "structure_is_from": "the Materials Project"}, {"formula": "BiF3", "space_group": "Pnma", "share_of_atoms": 0.286, "formation_energy_eV_per_atom": -2.628, "structure_is_from": "the Materials Project"}, {"formula": "MoF3", "space_group": "R-3c", "share_of_atoms": 0.286, "formation_energy_eV_per_atom": -2.795, "structure_is_from": "the Materials Project"}], "energy_above_that_mixture_meV_per_atom": 14}, "notes_on_the_results": {"notes": ["Through its 8 F, Bi shares corners with 8 Mo. Through its 7 F, Mo shares corners with 4 Bi and 3 Mo.", "Occupations of the d shells' natural orbitals, out of 1 for each spin, with U = 2.7 eV on Mo: Mo, majority 0.97 × 2, 0.28, 0.26, 0.23 and minority 0.26, 0.23, 0.20, 0.14 × 2.", "The electrons with a U may settle in several states, and this is the lowest that a search found in this cell."]}, "run_times": {"relaxation_and_ground_state": ["The learned potential PET-MAD, first guess at the structure, which DFT may not use (28 atoms): 15 s on 4 vCPUs (AMD EPYC).", "r²SCAN+U single point, 6 runs (28 atoms, spin-polarised): from 19 s to 28 s (both of those: 3×3×3 k-mesh, light settings) on 4 vCPUs (AMD EPYC), summing to 2.2 min.", "r²SCAN+U single point, 10 runs (spin-polarised): from 5 s (28 atoms, 3×3×3 k-mesh, light settings) to 35 s (56 atoms, 48 k-points) on 16 vCPUs (AMD EPYC), summing to 2.7 min.", "r²SCAN+U search for the lowest filling of the orbitals, 2 runs (spin-polarised, light settings): 38 s (56 atoms, 4 k-points) and 1.7 min (28 atoms, 2×2×2 k-mesh) on 4 vCPUs (AMD EPYC).", "r²SCAN+U relaxation (28 atoms, 3×3×3 k-mesh, spin-polarised, 7 steps): 18 s on 16 vCPUs (AMD EPYC).", "r²SCAN+U single point (28 atoms, 3×3×3 k-mesh, light settings): 17 s on 4 vCPUs (AMD EPYC).", "r²SCAN+U single point with band energies, 3 runs (56 atoms, spin-polarised): from 26 s (12 k-points, bands at 13 k-points) to 86 s (48 k-points, bands at 47 k-points) on 16 vCPUs (AMD EPYC), summing to 2.4 min.", "r²SCAN+U+SOC single point with band energies (56 atoms, 12 k-points, bands at 13 k-points): 92 s on 16 vCPUs (AMD EPYC).", "Together these used 2.2 vCPU-hours."]}}